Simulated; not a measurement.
{"formula": "Sr2MgPd3Sn4", "space_group": "P-4m2", "property": "Mössbauer parameters", "of": {"nucleus": "119Sn"}, "method": {"name": "r²SCAN", "program": "dft", "known_error": "In our tests its isomer shifts missed 27 measured ones by 0.12 mm/s on average, and its splittings were typically a quarter off, and too large for tin(II)."}, "notes": ["The parameters are for atoms at rest. Velocities are for the γ ray of 23.87 keV. The splitting has the sign of eQVzz, for the excited level's tabulated quadrupole moment Q of −132 mb (Stone, IAEA, INDC(NDS)-0833, 2021). A site's number counts its element's sites in the structure's order.", "The isomer shift is against CaSnO₃ or SnO₂, from the density at the nucleus by a straight line that is fitted to the measured shifts of 27 sites. How well it ranks similar crystals hasn't been tested.", "Spin–orbit coupling is left out, which can move the gradients at and beside Sn. In our tests it moved some heavy elements' by next to nothing, and Bi's in Bi₂Se₃ by over half."], "structure": {"cell": {"a": 4.588, "c": 11.416}, "sites": [["Sr", "2g", 0, 0.5, 0.2527], ["Mg", "1a", 0, 0, 0], ["Pd", "1b", 0.5, 0.5, 0], ["Pd", "2g", 0, 0.5, 0.6254], ["Sn", "1c", 0.5, 0.5, 0.5], ["Sn", "1d", 0, 0, 0.5], ["Sn", "2g", 0, 0.5, 0.8595]], "relaxed_in": "r²SCAN", "starting_structure": "a calculated one from the Alexandria database"}, "values": {"sites": {"Sn1": {"isomer_shift_mm_per_s": 1.88, "quadrupole_splitting_mm_per_s": 0.89, "Vzz_1e21_V_per_m2": -10.7, "asymmetry": 0, "Vzz_axis": "along c"}, "Sn2": {"isomer_shift_mm_per_s": 1.86, "quadrupole_splitting_mm_per_s": 0.9, "Vzz_1e21_V_per_m2": -10.9, "asymmetry": 0, "Vzz_axis": "along c"}, "Sn3": {"isomer_shift_mm_per_s": 1.9, "quadrupole_splitting_mm_per_s": 0.63, "Vzz_1e21_V_per_m2": -7.5, "asymmetry": 0.34, "Vzz_axis": "at right angles to c"}}, "mean_isomer_shift_mm_per_s": 1.88}, "ground_state": {"method": "r²SCAN", "program": "dft", "energy_above_hull_meV_per_atom": 47, "magnetic_order": "none"}, "notes_on_the_results": {"notes": ["By Löwdin's projections, Sn1's valence shell holds 1.38 s and 2.71 p electrons, of which the p orbital along the axis of Vzz holds 1.03 electrons, and the two across it 0.84 each on average; Sn2's valence shell holds 1.37 s and 2.70 p electrons, of which the p orbital along the axis of Vzz holds 1.03 electrons, and the two across it 0.84 each on average; Sn3's valence shell holds 1.44 s and 3.25 p electrons, of which the p orbital along the axis of Vzz holds 1.20 electrons, and the two across it 1.03 each on average. These counts move charge from anions to cations, so they compare only between sites with like neighbours, and to about 0.03 electron. In our tests an imbalance of under 0.2 electron followed the gradient poorly. In a few test crystals an s electron was worth about +3.6 mm/s of shift, and a p electron −0.4."]}, "run_times": {"this_property": ["r²SCAN single point with electric field gradients (10 atoms, 1,620 k-points): 31 s on 16 vCPUs (AMD EPYC).", "r²SCAN single point with electric field gradients (10 atoms, 768 k-points): 45 s on 4 vCPUs (AMD EPYC).", "r²SCAN single point (10 atoms, 384 k-points): 38 s on 4 vCPUs (AMD EPYC).", "Together these used 14 vCPU-minutes."]}}